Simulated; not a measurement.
{"formula": "KGe2Cl5", "space_group": "I4/mcm", "property": "electric field gradients and quadrupole couplings", "method": {"name": "r²SCAN+rVV10", "program": "dft", "known_error": "In our tests on 74 crystals, 83 quadrupole couplings of various elements lay typically 10% from the measured ones, and within 25% four times in five, though small ones can be far off."}, "notes": ["The gradients are for atoms at rest. Vzz is the tensor's principal value of largest size. A coupling is the size of eQVzz/h, for the isotope's tabulated quadrupole moment Q (Stone, IAEA, INDC(NDS)-0833, 2021). A site's number counts its element's sites in the structure's order.", "The remaining notes are on the crystal's structure and ground state.", "The gap of a halide in r²SCAN+rVV10 is typically 25 to 35% too narrow, by our tests."], "structure": {"cell": {"a": 7.831, "c": 13.261}, "sites": [["K", "4a", 0, 0, 0.25], ["Ge", "8h", 0.2028, 0.7028, 0], ["Cl", "4c", 0, 0, 0], ["Cl", "16l", 0.1609, 0.6609, 0.3658]], "relaxed_in": "r²SCAN+rVV10", "starting_structure": "a calculated one from the Open Quantum Materials Database"}, "values": {"sites": {"K": {"Vzz_1e21_V_per_m2": 0.092, "asymmetry": 0.0, "isotope": "39K", "quadrupole_coupling_size_MHz": 0.134, "highest_NQR_line_MHz": 0.067}, "Ge": {"Vzz_1e21_V_per_m2": 14.5, "asymmetry": 0.53, "isotope": "73Ge", "quadrupole_coupling_size_MHz": 68.9, "highest_NQR_line_MHz": 11.2}, "Cl1": {"Vzz_1e21_V_per_m2": -10.2, "asymmetry": 0.0, "Vzz_axis": "along c", "isotope": "35Cl", "quadrupole_coupling_size_MHz": 20.1, "highest_NQR_line_MHz": 10.1}, "Cl2": {"Vzz_1e21_V_per_m2": 12.7, "asymmetry": 0.15, "Vzz_axis": "towards a neighbouring Ge", "isotope": "35Cl", "quadrupole_coupling_size_MHz": 25.1, "highest_NQR_line_MHz": 12.6}}}, "ground_state": {"method": "r²SCAN+rVV10", "program": "dft", "energy_above_hull_meV_per_atom": 8, "magnetic_order": "none"}, "notes_on_the_results": {"notes": ["By Löwdin's projections, Cl1's p orbital along the axis of Vzz holds 1.95 electrons, and the two across it 1.73 each on average; Cl2's p orbital along the axis of Vzz holds 1.63 electrons, and the two across it 1.90 each on average. These counts move charge from anions to cations, so they compare only between sites with like neighbours, and to about 0.03 electron. In our tests such counts followed large changes of a gradient, but not always those of about 10%."]}, "run_times": {"this_property": ["r²SCAN+rVV10 single point with electric field gradients (16 atoms, 5×5×5 k-mesh): 30 s on 4 vCPUs (Intel Xeon).", "r²SCAN+rVV10 single point (16 atoms, 5×5×5 k-mesh): 44 s on 4 vCPUs (Intel Xeon).", "Together these used 4.9 vCPU-minutes."]}}